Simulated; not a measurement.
{"material": "amorphous Si₈₂Al₁₀P₈ oxide", "family": "silicate glasses and oxynitrides", "design": {"base": "Si", "second": "Al", "second_percent": 10, "third": "P", "third_percent": 8, "fourth": null, "fourth_percent": 0, "nitrogen": 0}, "nominal_atomic_percent": {"Al": 3.34, "O": 66.56, "P": 2.68, "Si": 27.42}, "method": "One cell of this glass, which learned potentials quenched from the melt and DFT then relaxed. One cell's values scatter about the glass's. Springs kept the hot anions from pairing. So fast a quench leaves more disorder than a real glass has, and the composition may really crystallise or unmix. VASP then calculated the cells in r²SCAN+rVV10 at one k-point, without spin. A cell counts as relaxed if no force is over 0.15 eV/Å. A learned potential proposes how the ions follow a strain or a field, and directions in which it slides are pinned. That can leave one cell's modulus a fifth too high. The moduli are Voigt's averages, an upper bound. Neighbours are counted within 1.32 times the cation's usual distance to its three nearest anions, and their means are over the cations. The mean bond length averages each kind of bond's median. The formation energy is from the elements' crystals and molecules, whose runs had their own cutoff and k-meshes, with no correction. The electrons' responses are plain r²SCAN's. The spectrum is of independent electrons on a finer mesh, with the empty bands raised by HSE06's shift. Tauc's line is fitted where α is 30,000 to 200,000 per cm, and no gap is given where it ends well below the cells' lowest transitions. The index is at 633 nm, from ε∞ in a finite field, with that spectrum's dispersion.", "check_against_measurements": {"summary": "Against measurements on dense films and bulk glasses of oxides and oxynitrides, this method's mean error, and its root-mean-square error in a change, were: density 1% low and 5% (45 cases); Young's modulus 18% low and 21% (29 cases); index 1% high and 3% (34 cases); dielectric constant κ 3% low and 37% (76 cases); Tauc gap 13% low and 23% (31 cases, and 1 with no value). Over amorphous materials of all sorts, they were 1% high and 2% for 50 bond lengths, and 1% high and 13% for 53 coordination numbers. No formation energy or thermal conductivity was compared.", "properties": {"density": {"bar": "met", "least_change_taken_as_resolved": "12%"}, "Young's modulus": {"bar": "missed, with an error in a change of 21% (23% among films), against a bar of 11% and 64% for predicting no change", "least_change_taken_as_resolved": "26%"}, "refractive index": {"bar": "missed, with an error in a change of 4.1% among films, against a bar of 3.5% and 19% for predicting no change", "least_change_taken_as_resolved": "7%"}, "dielectric constant κ": {"bar": "missed, with an error in a change of 37% (45% among films), against a bar of 15% and 90% for predicting no change", "least_change_taken_as_resolved": "45%"}, "Tauc gap": {"bar": "missed, with an error in a change of 23%, against a bar of 9% and 39% for predicting no change", "least_change_taken_as_resolved": "26%"}, "mean bond length": {"bar": "missed, with an error in a change of 2.7% among films, against a bar of 2% and 22% for predicting no change", "least_change_taken_as_resolved": "4%"}, "mean coordination number": {"bar": "missed, with an error in a change of 13% (15% among films), against a bar of 10% and 69% for predicting no change", "least_change_taken_as_resolved": "17%"}}}, "atoms_in_the_cell": {"Al": 4, "O": 67, "P": 2, "Si": 28}, "density_g_per_cm3": 2.241, "youngs_modulus_gpa": 61.984, "mean_coordination": 3.971, "mean_bond_length_angstrom": 1.63, "formation_energy_ev_per_atom": -2.923, "bulk_modulus_gpa": 43.826, "shear_modulus_gpa": 24.514, "failures": [], "structure_from_the_learned_potential": {"cubic_cell_side_angstrom": 11.456, "positions_angstrom": {"Al": [[10.784, 11.319, 9.665], [2.134, 7.655, 7.221], [4.036, 5.347, 3.313], [0.319, 3.639, 6.825]], "O": [[1.027, 5.528, 4.37], [7.703, 8.884, 0.679], [1.7, 6.337, 8.359], [9.945, 4.928, 4.161], [6.493, 9.871, 8.777], [7.471, 5.541, 4.09], [9.826, 1.251, 9.735], [8.159, 2.149, 0.079], [1.637, 8.008, 2.869], [2.44, 10.798, 10.255], [10.082, 3.562, 7.186], [8.363, 3.909, 2.155], [4.962, 0.324, 3.266], [3.151, 1.87, 10.327], [10.857, 7.5, 4.285], [0.636, 10.6, 1.414], [3.667, 11.389, 5.467], [10.378, 2.461, 1.535], [5.639, 7.266, 8.194], [9.893, 6.827, 11.065], [9.652, 5.577, 8.817], [5.038, 0.16, 9.929], [6.645, 7.619, 5.457], [2.911, 0.092, 7.865], [1.649, 3.767, 7.828], [5.502, 0.417, 7.336], [5.79, 5.35, 6.345], [2.681, 10.632, 3.157], [6.743, 6.503, 1.152], [5.248, 4.377, 2.617], [4.743, 9.353, 4.385], [2.269, 4.397, 10.242], [0.837, 1.135, 2.91], [10.557, 8.524, 1.516], [4.312, 8.72, 9.901], [0.867, 3.189, 5.222], [2.801, 5.904, 2.123], [0.47, 11.224, 8.468], [8.356, 5.727, 6.536], [8.035, 11.09, 10.779], [0.344, 10.017, 3.957], [6.013, 4.167, 0.081], [5.062, 8.521, 0.974], [3.022, 4.145, 4.212], [5.746, 2.039, 1.461], [1.456, 8.195, 5.647], [1.921, 9.04, 8.251], [9.365, 10.79, 1.515], [0.549, 6.46, 1.219], [7.283, 1.185, 9.026], [4.685, 6.802, 3.885], [4.015, 5.03, 8.316], [3.616, 6.957, 6.581], [10.688, 10.058, 10.786], [7.49, 5.844, 10.226], [0.969, 3.666, 2.78], [6.65, 11.086, 1.53], [4.437, 9.504, 7.314], [1.24, 2.492, 0.481], [9.493, 4.315, 11.213], [10.966, 5.729, 6.436], [4.807, 6.4, 10.909], [3.583, 3.464, 0.892], [6.694, 8.36, 3.031], [9.387, 6.284, 2.127], [4.035, 0.157, 0.791], [2.618, 7.752, 0.475]], "P": [[1.523, 4.065, 4.164], [1.922, 7.04, 1.694]], "Si": [[4.141, 11.074, 6.961], [9.099, 5.622, 10.324], [10.678, 10.009, 0.921], [6.554, 8.075, 1.475], [0.747, 8.468, 4.273], [7.059, 6.046, 5.606], [10.411, 6.999, 1.116], [3.632, 0.361, 10.675], [5.325, 0.525, 1.719], [0.488, 2.36, 1.893], [5.636, 8.024, 4.226], [7.931, 10.483, 0.801], [2.556, 3.106, 11.166], [4.024, 10.748, 4.048], [2.401, 4.93, 8.675], [10.968, 5.986, 4.817], [8.705, 5.174, 3.109], [9.091, 3.205, 0.871], [4.173, 7.857, 11.252], [8.322, 1.147, 10.269], [6.151, 0.042, 8.776], [1.14, 10.985, 2.898], [5.26, 8.804, 8.536], [5.15, 3.513, 1.298], [9.634, 5.111, 7.286], [4.738, 6.137, 7.349], [6.249, 5.723, 11.269], [1.92, 10.556, 8.69]]}}, "structure_relaxed_by_dft": {"cubic_cell_side_angstrom": 11.454, "positions_angstrom": {"Al": [[10.783, 11.319, 9.662], [2.132, 7.652, 7.214], [4.046, 5.345, 3.301], [0.31, 3.643, 6.824]], "O": [[1.027, 5.537, 4.352], [7.701, 8.876, 0.669], [1.704, 6.339, 8.351], [9.944, 4.929, 4.156], [6.49, 9.866, 8.782], [7.47, 5.557, 4.09], [9.827, 1.251, 9.746], [8.152, 2.141, 0.092], [1.631, 8.011, 2.861], [2.435, 10.79, 10.262], [10.07, 3.553, 7.18], [8.348, 3.912, 2.156], [4.955, 0.334, 3.27], [3.148, 1.868, 10.324], [10.848, 7.503, 4.284], [0.635, 10.604, 1.408], [3.656, 11.378, 5.469], [10.376, 2.476, 1.538], [5.641, 7.26, 8.198], [9.897, 6.829, 11.059], [9.656, 5.566, 8.814], [5.037, 0.156, 9.937], [6.644, 7.628, 5.468], [2.924, 0.084, 7.882], [1.637, 3.764, 7.834], [5.503, 0.412, 7.336], [5.793, 5.351, 6.35], [2.681, 10.627, 3.151], [6.747, 6.49, 1.149], [5.262, 4.382, 2.602], [4.749, 9.355, 4.369], [2.266, 4.4, 10.246], [0.835, 1.137, 2.906], [10.563, 8.526, 1.516], [4.304, 8.718, 9.899], [0.88, 3.214, 5.223], [2.809, 5.914, 2.126], [0.473, 11.229, 8.468], [8.361, 5.743, 6.534], [8.027, 11.085, 10.776], [0.346, 10.018, 3.954], [6.012, 4.158, 0.062], [5.06, 8.506, 0.981], [3.026, 4.159, 4.202], [5.748, 2.034, 1.455], [1.459, 8.18, 5.64], [1.923, 9.038, 8.242], [9.36, 10.787, 1.515], [0.551, 6.453, 1.23], [7.274, 1.191, 9.035], [4.696, 6.794, 3.89], [4.013, 5.025, 8.321], [3.619, 6.959, 6.584], [10.68, 10.057, 10.777], [7.49, 5.85, 10.216], [0.981, 3.669, 2.78], [6.637, 11.07, 1.526], [4.445, 9.495, 7.304], [1.24, 2.493, 0.483], [9.478, 4.316, 11.211], [10.975, 5.703, 6.43], [4.801, 6.395, 10.909], [3.584, 3.462, 0.892], [6.708, 8.348, 3.033], [9.385, 6.285, 2.123], [4.024, 0.159, 0.798], [2.611, 7.751, 0.481]], "P": [[1.528, 4.079, 4.157], [1.92, 7.037, 1.697]], "Si": [[4.141, 11.068, 6.959], [9.099, 5.626, 10.318], [10.675, 10.01, 0.917], [6.558, 8.062, 1.475], [0.744, 8.467, 4.27], [7.058, 6.052, 5.608], [10.411, 7.001, 1.115], [3.627, 0.359, 10.678], [5.32, 0.523, 1.72], [0.486, 2.366, 1.895], [5.642, 8.024, 4.227], [7.925, 10.476, 0.801], [2.552, 3.106, 11.164], [4.021, 10.746, 4.047], [2.397, 4.926, 8.678], [10.967, 5.988, 4.812], [8.698, 5.177, 3.108], [9.081, 3.207, 0.876], [4.163, 7.855, 11.252], [8.318, 1.147, 10.274], [6.148, 0.042, 8.782], [1.142, 10.985, 2.893], [5.257, 8.799, 8.536], [5.154, 3.509, 1.288], [9.627, 5.105, 7.282], [4.738, 6.132, 7.355], [6.247, 5.718, 11.257], [1.919, 10.549, 8.696]]}}, "run_times": ["melt and quench on the learned potential PET-MAD-S 1.6 (with VASP's single points, to correct its pressure), 6 runs (99 to 101 atoms): 7,582 to 8,027 s each on 4 vCPUs (AMD EPYC).", "r²SCAN+rVV10 relaxation in VASP, 6 runs (99 to 101 atoms): 209 to 518 s each on 16 vCPUs (AMD EPYC, Intel Xeon).", "r²SCAN response to a field in VASP, 4 runs (99 to 101 atoms): 1,546 to 1,882 s each on 16 vCPUs (AMD EPYC).", "r²SCAN+rVV10 force constants in VASP, 4 runs (99 to 101 atoms): 527 to 817 s each on 16 vCPUs (AMD EPYC).", "r²SCAN+rVV10 elastic constants in VASP, 6 runs (99 to 101 atoms): 766 to 1,315 s each on 16 vCPUs (AMD EPYC, Intel Xeon).", "HSE06 levels in VASP, 4 runs (99 to 101 atoms): 120 to 221 s each on 16 vCPUs (AMD EPYC, Intel Xeon).", "r²SCAN optical spectrum in VASP, 4 runs (99 to 101 atoms): 408 to 676 s each on 16 vCPUs (AMD EPYC, Intel Xeon).", "r²SCAN response to a field in VASP (again, by damped steps, as the Born charges had missed their sum rule), 2 runs (99 to 101 atoms): 2,178 to 2,382 s each on 16 vCPUs (AMD EPYC)."]}